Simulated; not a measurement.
{"formula": "K2TaF7", "space_group": "Pnma", "property": "spin–orbit splittings at the band edges", "method": {"name": "r²SCAN with spin–orbit coupling", "program": "dft", "known_error": "In our tests on 11 semiconductors with no atom heavier than tellurium, r²SCAN's split-off energies were typically 5% under the measured ones (in Carrier and Wei, arXiv:cond-mat/0403409), while its gaps are usually too narrow, and its spin splittings have had only one test against measurement (Sakano et al., arXiv:1205.3005)."}, "notes": ["The bands, and so the gap, were made self-consistent with spin–orbit coupling, with no atom moved.", "The crystal has an inversion, which with time reversal keeps every level twofold, so no band's spins are split.", "Coordinates of k are in the reciprocal axes of the conventional cell.", "The remaining notes are on the crystal's structure and ground state.", "A real form can lie above another if it is made at high pressure or temperature. DFT can also misrank two forms, as r²SCAN puts rutile above anatase, and hcp Co above bcc.", "The gap of a halide in r²SCAN is typically 25 to 35% too narrow, by our tests."], "values": {"r²SCAN_gap_without_the_coupling_eV": 6.33, "r²SCAN_gap_with_the_coupling_eV": 6.28, "valence_top_at": "Γ", "conduction_bottom_at": "zone-boundary point k = (0, 0, 0.5)", "valence_spin_splitting_meV": 0, "valence_spin_splitting_coefficient_α_eV_Å": 0, "conduction_spin_splitting_meV": 0, "conduction_spin_splitting_coefficient_α_eV_Å": 0}, "structure": {"cell": {"a": 9.963, "b": 5.748, "c": 11.282}, "sites": [["K", "4c", 0.023, 0.25, 0.1678], ["K", "4c", 0.1208, 0.25, 0.5555], ["Ta", "4c", 0.2541, 0.25, 0.8829], ["F", "4c", 0.3591, 0.25, 0.0319], ["F", "8d", 0.1013, 0.5287, 0.3487], ["F", "8d", 0.1522, 0.0284, 0.9795], ["F", "8d", 0.175, 0.0438, 0.7646]], "relaxed_in": "r²SCAN", "starting_structure": "a calculated one from the Materials Project"}, "ground_state": {"method": "r²SCAN", "program": "dft", "energy_above_hull_meV_per_atom": 11, "magnetic_order": "none"}, "notes_on_the_results": {"notes": ["Without the coupling, neither edge is a threefold level that lies clear of the other bands, so no split-off energy is given.", "The remaining notes are on the crystal's structure and ground state.", "The crystal lies 11 meV per atom above another structure of this formula, a measured one (COD 1530889) in space group P2_1/c."]}, "run_times": {"this_property": ["r²SCAN+SOC single point with band energies (40 atoms, 16 k-points, with a search for the band edges over many further k-points): 64 s on 16 vCPUs (Intel Xeon)."]}}